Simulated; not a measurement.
{"formula": "Fe4Zn", "space_group": "Fmmm", "property": "magnetic ground state among collinear orders", "method": {"name": "r²SCAN", "program": "dft", "known_error": "On metals of V to Ni other than oxides and halides in our tests, it told rightly whether a magnet has a net moment or is an antiferromagnet in 82 of 96, made strong magnets' net moments 14% too large on average, and gave moments to 13 of 22 that have no magnetic order. Its competing phases and elements may have used any of our builds. Put on one zero, their energies agreed within 0.13 meV per atom in nine of ten, but about one magnetic run in fifty ended in another state."}, "notes": ["The moments are spins alone, and a site's is that within a sphere whose radius is about 0.4 of its atom's shortest bond.", "A label such as Fe1 counts that element's sites, in the structure's order.", "Moments that are too large can reverse the polarisation's sign, as they do in iron.", "r²SCAN puts the magnetic metals Cr, Fe and Co too low in energy beside many of their compounds, so one that has been made can seem unstable, most of all where that element is among its competing phases.", "In our tests r²SCAN made most magnetic metals' net moments too large, a few by over half. A weak moment can be several times too large, and even a large one may not be real."], "caution": "Some of these results are doubtful; see the notes after them.", "structure": {"cell": {"a": 2.98, "b": 3.982, "c": 20.367}, "sites": [["Fe", "8i", 0, 0, 0.2007], ["Fe", "8i", 0, 0, 0.397], ["Zn", "4a", 0, 0, 0]], "relaxed_in": "r²SCAN", "starting_structure": "a calculated one, made by putting other elements into a structure from the Materials Project or the Crystallography Open Database and relaxing it with the learned potential PET-OMat"}, "values": {"magnetic_order": "ferromagnetic", "kind_of_order_is_decided_in_this_method": false, "net_moment_μB_per_formula_unit": 10.55, "magnetisation_T": 2.03, "site_moments_μB": {"Fe1": 2.79, "Fe2": 2.78, "Zn": -0.06}, "spin_polarisation_at_fermi_level_percent": -42, "list_of_orders": [{"order": "parallel spins", "energy_meV_per_magnetic_atom": 0}, {"order": "spins opposed in none of the Fe1–Fe1 pairs at 2.49 Å, none of the Fe1–Fe2 pairs at 2.49 Å, none of the Fe1–Fe1 pairs at 2.50 Å and all of the Fe2–Fe2 pairs at 4.20 Å", "energy_meV_per_magnetic_atom": 3.8}, {"order": "spins opposed in none of the Fe1–Fe1 pairs at 2.49 Å, none of the Fe1–Fe2 pairs at 2.49 Å, all of the Fe1–Fe1 pairs at 2.50 Å and none of the Fe2–Fe2 pairs at 4.20 Å", "energy_meV_per_magnetic_atom": 79}, {"order": "spins opposed in all of the Fe1–Fe1 pairs at 2.49 Å, none of the Fe1–Fe2 pairs at 2.49 Å, none of the Fe1–Fe1 pairs at 2.50 Å and none of the Fe2–Fe2 pairs at 4.20 Å", "energy_meV_per_magnetic_atom": 381}]}, "ground_state": {"method": "r²SCAN", "program": "dft", "energy_above_hull_meV_per_atom": 9}, "notes_on_the_results": {"notes": ["By their coarse meshes of k-points, the list's energies can be several meV off.", "The polarisation is averaged over about 0.1 eV, and is negative since it favours the minority spin.", "The magnetic order is undecided, since the lowest states are too close to rank with confidence. One of them has opposed spins and no net moment, and the values are for another.", "This is the lowest state found from 24 collinear starts. The list's distances and energies, per Fe, are from rougher runs with fewer k-points, on the structure relaxed from parallel spins. With the two compared states relaxed and with the full k-points, the best other state lies 2.6 meV per Fe higher. The list leaves out further states, from +83 up."]}}